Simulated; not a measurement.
{"formula": "C12H11HgI2N9O", "space_group": "P-1", "property": "Bader charges", "method": {"name": "r²SCAN+rVV10, with Bader's analysis of the density", "program": "our DFT code", "known_error": "In our tests on over 100 crystals, our DFT code's and VASP's mean charges of an element differed by 0.01 e in the median, and by about 0.3 e at most, in perchlorates, where our DFT code's match a calculation with all the electrons."}, "notes": ["Sites are numbered by element in the order of the structure's list, and are given only where an element's atoms differ by 0.05 e or more.", "A Bader charge is not an oxidation state: in a salt it's usually smaller, and in an alloy it also counts how the atoms share the space.", "Our own script averages the atoms' charges, and gives any maximum of the density on a bond between two like atoms of a non-metal or metalloid to those atoms.", "The values leave out spin–orbit coupling.", "The remaining notes are on the crystal's structure and ground state.", "In a crystal of molecules, the gap in r²SCAN+rVV10 was typically 35 to 45% narrower than by G₀W₀ in our tests.", "With spin–orbit coupling a gap in r²SCAN+rVV10 is usually too narrow, so it needn't be nearer the real one than the gap without."], "caution": "The crystal's structure or ground state is in some doubt; see the notes after the results.", "values": {"mean_charges_e": {"Hg": 0.62, "C": 0.65, "O": -1.23, "N": -0.98, "H": 0.21, "I": -0.33}, "charges_of_unlike_sites_e": {"C1": 1.69, "C2": 0.34, "C3": 0.34, "C4": 0.55, "C5": 0.01, "C6": 0.0, "C7": 1.68, "C8": 0.0, "C9": 0.33, "C10": 0.55, "C11": 1.7, "C12": 0.55, "N1": -0.94, "N2": -0.74, "N3": -1.26, "N4": -1.27, "N5": -0.94, "N6": -1.25, "N7": -0.74, "N8": -0.94, "N9": -0.75, "H1": 0.16, "H2": 0.11, "H3": 0.09, "H4": 0.56, "H5": 0.17, "H6": 0.13, "H7": 0.2, "H8": 0.11, "H9": 0.62, "H10": 0.09, "H11": 0.11}, "mean_basin_volumes_Å3": {"Hg": 25.6, "C": 9.2, "O": 21.5, "N": 13.0, "H": 5.7, "I": 51.1}}, "structure": {"cell": {"a": 7.768, "b": 10.338, "c": 11.653, "alpha": 75.25, "beta": 89.63, "gamma": 82.36}, "sites": [["Hg", "2i", 0.2323, 0.4675, 0.1663], ["C", "2i", 0.1188, 0.3153, 0.4587], ["C", "2i", 0.1481, 0.0894, 0.8057], ["C", "2i", 0.1869, 0.5908, 0.5275], ["C", "2i", 0.2075, 0.4609, 0.7112], ["C", "2i", 0.2012, 0.8134, 0.6974], ["C", "2i", 0.2175, 0.0042, 0.9094], ["C", "2i", 0.2704, 0.1715, 0.6089], ["C", "2i", 0.3016, 0.5, 0.6065], ["C", "2i", 0.3025, 0.8419, 0.6004], ["C", "2i", 0.3098, 0.7209, 0.787], ["C", "2i", 0.3945, 0.2382, 0.436], ["C", "2i", 0.3937, 0.9673, 0.8857], ["O", "2i", 0.2457, 0.0375, 0.3336], ["N", "2i", 0.0339, 0.6018, 0.5855], ["N", "2i", 0.0461, 0.5222, 0.6985], ["N", "2i", 0.1163, 0.241, 0.5693], ["N", "2i", 0.2524, 0.3198, 0.3866], ["N", "2i", 0.2805, 0.1002, 0.7269], ["N", "2i", 0.4143, 0.1646, 0.5475], ["N", "2i", 0.4319, 0.0251, 0.7758], ["N", "2i", 0.4625, 0.7681, 0.6342], ["N", "2i", 0.4673, 0.6932, 0.7488], ["H", "2i", 0.0196, 0.1426, 0.7797], ["H", "2i", 0.0677, 0.8547, 0.7035], ["H", "2i", 0.1527, 0.9711, 0.9915], ["H", "2i", 0.2091, 0.106, 0.2614], ["H", "2i", 0.1977, 0.6478, 0.4368], ["H", "2i", 0.252, 0.3916, 0.795], ["H", "2i", 0.2772, 0.9065, 0.5117], ["H", "2i", 0.2784, 0.6741, 0.8772], ["H", "2i", 0.359, 0.9977, 0.3125], ["H", "2i", 0.4359, 0.4659, 0.5938], ["H", "2i", 0.4929, 0.8994, 0.9439], ["I", "2i", 0.1407, 0.2942, 0.0504], ["I", "2i", 0.3297, 0.7002, 0.1819]], "relaxed_in": "r²SCAN+rVV10", "starting_structure": "a measured one from the Crystallography Open Database"}, "ground_state": {"method": "r²SCAN+rVV10", "program": "our DFT code", "energy_above_hull_meV_per_atom": 252, "magnetic_order": "none"}, "notes_on_the_results": {"notes": ["The basins leave out 2% of the cell, where the density is under 0.001 electrons per bohr³.", "The remaining notes are on the crystal's structure and ground state.", "Its volume ends 5% smaller than in the measured structure from which it began. The calculation leaves out thermal and zero-point expansion.", "The ground state's band edges weren't searched for again with spin–orbit coupling, so its gap with that may be too wide."]}, "run_times": {"this_property": ["Our DFT code, r²SCAN+rVV10 single point with Bader charges (72 atoms, 54 k-points): 83 s on 16 vCPUs (Intel Xeon)."]}}